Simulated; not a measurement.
{"formula": "La2TiVN5", "space_group": "Cmc2_1", "property": "refractive index and optical absorption", "method": {"name": "r²SCAN by independent particles, moved to HSE06's gap, without excitons, local fields, phonons or spin–orbit coupling", "program": "dft", "known_error": "In our tests on 54 crystals with direct gaps over 1.2 eV, it missed the refractive index measured below the gap by 3% on average, while Abbe numbers were about a quarter too high, and absorption near the edge was often only half the measured."}, "notes": ["r²SCAN misplaces the f levels of La, so the transitions from or to them are unreliable.", "The onsets share the error of HSE06's gap. In our tests on 150 semiconductors to which it gave 1 to 4 eV, HSE06 missed the measured gap by 0.3 eV on average, and was up to about 1 eV too narrow in ionic ones."], "caution": "Some of these results are doubtful; see the notes after them.", "structure": {"cell": {"a": 3.32, "b": 14.193, "c": 10.419}, "sites": [["La", "4a", 0, 0.1173, 0], ["La", "4a", 0, 0.1345, 0.358], ["Ti", "4a", 0, 0.21, 0.6479], ["V", "4a", 0, 0.4431, 0.2375], ["N", "4a", 0, 0.0399, 0.6583], ["N", "4a", 0, 0.2924, 0.0272], ["N", "4a", 0, 0.3231, 0.2909], ["N", "4a", 0, 0.3386, 0.6711], ["N", "4a", 0, 0.4979, 0.8839]], "relaxed_in": "r²SCAN", "starting_structure": "a calculated one from the Alexandria database"}, "values": {"refractive_index_at_long_wavelengths": 2.94, "electronic_permittivity": 8.62, "refractive_index_at_589_nm": 3.28, "refractive_index_at_589_nm_by_polarisation": {"along a": 3.48, "along b": 3.26, "along c": 3.1}, "birefringence_at_long_wavelengths": 0.235, "birefringence_at_589_nm": 0.38, "abbe_number": null, "onset_of_direct_absorption_at_1_per_μm_eV": 1.92, "onset_above_band_gap_eV": 0.34, "onset_of_direct_absorption_at_10_per_μm_eV": 2.86, "direct_absorption_at_589_nm_per_μm": 1.3, "efficiency_of_an_ideal_solar_cell_0.5_μm_thick_by_direct_absorption_percent": 21.2}, "ground_state": {"method": "r²SCAN", "program": "dft", "energy_above_hull_meV_per_atom": 27, "magnetic_order": "none"}, "notes_on_the_results": {"notes": ["Every transition is moved up by 0.55 eV, which makes the least direct gap 1.65 eV, as in HSE06. The band gap in HSE06 is 1.59 eV, and without phonons nothing is absorbed between the two.", "The transition across r²SCAN's least direct gap, at Γ, is weak: its Kane energy 2|p|²/m is 0.31 eV, as a mean over polarisations (0.00 along a, 0.94 along b and 0.00 along c). No transition at that point up to 3.0 eV higher has a mean Kane energy of 1 eV.", "Some polarisation reaches 1 per μm at 1.67 eV, and at 2.29 eV all of them do, a spread of 0.61 eV. By axis, it is first reached at 2.27 eV along a, 1.67 eV along b and 2.29 eV along c.", "Up to 9 eV, the mean ε₂, smoothed, has peaks of 9.8 at 3.9 eV, 9.2 at 5.3 eV and 8.9 at 6.4 eV.", "Light of 589 nm lies above the direct gap, so the index there is the real part of a complex one, which we haven't tested and which can change fast with the wavelength. The mean index rises by 0.3221 from 656 to 486 nm, for an Abbe number of 7.1, which doesn't count, since the crystal absorbs at or near those wavelengths.", "Sunlight (AM1.5G) offers 26.0 mA/cm² above the band gap of 1.59 eV, of which a film 500 nm thick on a mirror, with no reflection at its front, absorbs 18.0 by direct transitions. With only the radiative loss of a perfect absorber with that gap, a film's efficiency would be 21.2%.", "The remaining notes are on the crystal's structure and ground state.", "At its size, the gap in r²SCAN is typically 20 to 40% too narrow, by our tests, and can be under half the real one."]}, "run_times": {"this_property": ["HSE06 single point with band energies (18 atoms, 81 k-points, bands at 6 k-points): 74 s on 16 vCPUs (AMD EPYC).", "r²SCAN single point with independent-particle optics, 2 runs (18 atoms, 80 k-points): 50 s (1 k-point for the optics, 92 empty bands) and 13 min (122 empty bands) on 4 vCPUs (AMD EPYC).", "Together these used 77 vCPU-minutes."]}}